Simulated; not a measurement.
{"formula": "YCu3Pt4O12", "space_group": "Im-3", "property": "plasma frequency and Fermi velocity", "method": {"name": "r²SCAN+U (U = 3 eV on Cu)", "program": "The DFT code and BoltzTraP2 26.3.1", "known_error": "In our tests on 28 metals, its plasma frequencies missed the measured ones by 13% in the median and were mostly too high, most of all in the magnets Fe and FeSn, at 1.7 and 2.6 times the measured."}, "notes": ["BoltzTraP2 interpolated the bands from 148 irreducible k-points. The sums over the Fermi surface are at 300 K, without spin–orbit coupling. The plasma frequency is Drude's, unscreened. All electrons are taken to have one mean free path λ, which isn't calculated. Correlations that make electrons heavier are left out.", "These figures depend on the U, and this method can leave a real Mott insulator metallic.", "These are the figures of the magnetic order that is given, and can change much with that order.", "The remaining notes are on the crystal's structure and ground state.", "r²SCAN+U can choose the wrong magnetic order, or give one to a crystal that really has none."], "caution": "The crystal's structure or ground state is in some doubt; see the notes after the results.", "values": {"plasma_frequency_eV": 1.99, "rms_fermi_velocity_1e5_m_per_s": 2.41, "resistivity_times_mean_free_path_1e-16_ohm_m2": 31.4, "spin_polarisation_of_current_percent": -80}, "structure": {"cell": {"a": 7.545}, "sites": [["Y", "2a", 0, 0, 0], ["Cu", "6b", 0, 0.5, 0.5], ["Pt", "8c", 0.25, 0.25, 0.25], ["O", "24g", 0, 0.1653, 0.2989]], "relaxed_in": "r²SCAN+U (U = 3 eV on Cu)", "starting_structure": "a calculated one from the Open Quantum Materials Database"}, "ground_state": {"method": "r²SCAN+U", "program": "dft", "energy_above_hull_meV_per_atom": 101, "magnetic_order": "ferromagnetic", "kind_of_order_is_decided_in_this_method": false}, "notes_on_the_results": {"notes": ["The mean plasma frequency is 0.62 eV for the majority spin and 1.89 eV for the minority spin, which add in squares. In these sums the two spins have 0.06 and 0.22 states per eV and atom, with root-mean-square velocities of 1.69 and 2.56 × 10⁵ m/s. With one relaxation time, the current's spin polarisation is 80%, in favour of the minority spin.", "The remaining notes are on the crystal's structure and ground state.", "The magnetic order is undecided, since the lowest states are too close to rank with confidence.", "The ground state's Fermi level lies about 0.2 eV above a gap of about 1.0 eV, with 1 electron between them for every 20 atoms.", "The crystal comes out as a metal with its U, which suits insulators: a U favours moments, and an order of charges or orbitals that would open a gap can be missed."]}, "run_times": {"this_property": ["r²SCAN+U single point with band energies, 5 runs (20 atoms, 8×8×8 k-mesh, spin-polarised): from 11 s (bands at 57 k-points) to 2.5 min (bands at 320 k-points) on 16 vCPUs, summing to 4.4 min.", "BoltzTraP2, band interpolation and Boltzmann transport, 3 runs (20 atoms, 8 bands): from 3 s (24 irreducible k-points) to 4 s (148 irreducible k-points) on 4 vCPUs (AMD EPYC), summing to 10 s.", "Together these used 71 vCPU-minutes."]}}